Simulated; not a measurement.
{"formula": "C12H14Br2N2Zn", "space_group": "C2/c", "property": "Bader charges", "method": {"name": "r²SCAN+rVV10, with Bader's analysis of the density", "program": "our DFT code", "known_error": "In our tests on over 100 crystals, our DFT code's and VASP's mean charges of an element differed by 0.01 e in the median, and by about 0.3 e at most, in perchlorates, where our DFT code's match a calculation with all the electrons."}, "notes": ["Sites are numbered by element in the order of the structure's list, and are given only where an element's atoms differ by 0.05 e or more.", "A Bader charge is not an oxidation state: in a salt it's usually smaller, and in an alloy it also counts how the atoms share the space.", "Our own script averages the atoms' charges, and gives any maximum of the density on a bond between two like atoms of a non-metal or metalloid to those atoms.", "The remaining notes are on the crystal's structure and ground state.", "In a crystal of molecules, the gap in r²SCAN+rVV10 was typically 35 to 45% narrower than by G₀W₀ in our tests."], "values": {"mean_charges_e": {"N": -1.22, "H": 0.17, "Zn": 1.1, "C": 0.02, "Br": -0.64}, "charges_of_unlike_sites_e": {"H1": 0.44, "H2": 0.44, "H3": 0.07, "H4": 0.06, "H5": 0.05, "H6": 0.05, "H7": 0.06, "C1": 0.3, "C2": -0.03, "C3": -0.01, "C4": -0.04, "C5": -0.04, "C6": -0.04}, "mean_basin_volumes_Å3": {"N": 12.8, "H": 6.0, "Zn": 12.5, "C": 11.2, "Br": 39.0}}, "structure": {"cell": {"a": 24.946, "b": 4.842, "c": 12.014, "beta": 111.37}, "sites": [["N", "8f", 0.0602, 0.1953, 0.2132], ["H", "8f", 0.0442, 0.244, 0.1242], ["H", "8f", 0.0654, 0.376, 0.2599], ["H", "8f", 0.0843, 0.1998, 0.5856], ["H", "8f", 0.1535, 0.2705, 0.4088], ["H", "8f", 0.1748, 0.4676, 0.6425], ["H", "8f", 0.2446, 0.0051, 0.4654], ["H", "8f", 0.2554, 0.3652, 0.832], ["Zn", "4e", 0, 0.9654, 0.25], ["C", "8f", 0.114, 0.0508, 0.244], ["C", "8f", 0.1196, 0.1561, 0.6687], ["C", "8f", 0.1587, 0.109, 0.351], ["C", "8f", 0.1706, 0.305, 0.7009], ["C", "8f", 0.2096, 0.0406, 0.8821], ["C", "8f", 0.2157, 0.2481, 0.8076], ["Br", "8f", 0.0488, 0.3208, 0.919]], "relaxed_in": "r²SCAN+rVV10", "starting_structure": "a measured one from the Crystallography Open Database"}, "ground_state": {"method": "r²SCAN+rVV10", "program": "our DFT code", "energy_above_hull_meV_per_atom": 133, "magnetic_order": "none"}, "notes_on_the_results": {"notes": ["The remaining notes are on the crystal's structure and ground state.", "Its volume ends 7% smaller than in the measured structure from which it began. The calculation leaves out thermal and zero-point expansion."]}, "run_times": {"this_property": ["Our DFT code, r²SCAN+rVV10 single point with Bader charges (62 atoms, 60 k-points): 24 s on 16 vCPUs (AMD EPYC)."]}}